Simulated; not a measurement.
{"formula": "CdSO4·H2O", "space_group": "P2_1/c", "property": "point defect", "of": {"defect": "V on Cd's site"}, "method": {"name": "r²SCAN supercell at one k-point, searched from several starting structures in PBEsol, corrected for its size, and set against HSE06's band edges", "program": "VASP 6.6.1, with our DFT code for the band edges and the permittivity, and pydefect 0.10.1 for the correction", "known_error": "Twenty-nine levels of Ti to Cu, nearly all in tetrahedral semiconductors, were 0.2 eV from measured ones on average, but both in gaps of over 3.5 eV were 0.8 too high; formation energies were 0.5 eV off for Schottky and Frenkel pairs, nearly all in halides, and a like calculation of neutral oxygen vacancies was 0.8 eV off."}, "notes": ["Charges from +3 to −1 were calculated, in a supercell of 108 atoms whose images lie 10.6 Å apart. There, at one mean-value k-point, away from Γ, VASP relaxed 24 defect structures with PBEsol, and then, with r²SCAN, the best at each charge that the defect held. A relaxation stops, often at its first step in the second functional, once it is predicted to gain under 4 meV more in the first or 8 meV in the second, and that gain is counted. One that runs out of steps may have up to 50 meV left. The size correction (after Kumagai and Oba) uses a static permittivity of 6.5 to 7.8 by axis.", "Only the nearest neighbours are listed, so longer bonds may be left out.", "The remaining notes are on the crystal's structure and ground state.", "The gap in r²SCAN is typically 20 to 30% too narrow, by our tests."], "caution": "Some of these results are doubtful; see the notes after them.", "structure": {"cell": {"a": 7.646, "b": 7.438, "c": 8.168, "beta": 122.5}, "sites": [["Cd", "4e", 0.2162, 0.2389, 0.4547], ["H", "4e", 0.2071, 0.5199, 0.6908], ["H", "4e", 0.4267, 0.0696, 0.3003], ["S", "4e", 0.2562, 0.6185, 0.2425], ["O", "4e", 0.1135, 0.7356, 0.6148], ["O", "4e", 0.1328, -0.0001, 0.7885], ["O", "4e", 0.2771, 0.098, 0.235], ["O", "4e", 0.3302, 0.5142, 0.1349], ["O", "4e", 0.4351, 0.6979, 0.4161]], "relaxed_in": "r²SCAN", "starting_structure": "a calculated one from the Materials Project"}, "values": {"stable_charges": null, "transition_levels": null, "formation_energy_with_fermi_level_at_valence_band_top_eV": null, "formation_energy_with_fermi_level_in_mid_gap_eV": null}, "ground_state": {"method": "r²SCAN", "program": "our DFT code", "energy_above_hull_meV_per_atom": 0, "magnetic_order": "none"}, "notes_on_the_results": {"notes": ["The band edges are HSE06's, by our DFT code, 5.6 eV apart. Aligned by the mean electrostatic potential, HSE06's valence-band top lies 0.81 eV below r²SCAN's, and its conduction-band bottom 0.42 eV above r²SCAN's, whose gap is 4.39 eV with the supercell's settings. Unless it is said below, a deep level stays put while those edges move, so its depth changes by that edge's shift.", "The defect's levels aren't settled, since at a charge of +3 a run didn't finish or didn't settle.", "The study goes on without counting those runs of the defect, so none of the numbers below is settled. That leaves no calculated state at a charge of +3, though one there may be stable. It may lie far lower, so any formation energy below may be far too high, and any charge beyond those that were calculated is a guess. As the Fermi level rises through the gap, the defect's charge goes from +2 to +1, then 0. (+2/+1) lies 1.06 eV above the valence-band top and 4.56 eV below the conduction-band bottom. (+1/0) lies 3.15 eV above the valence-band top and 2.47 eV below the conduction-band bottom.", "At a charge of +2, with one unpaired electron and 86% of the atoms' spin on one V, it has 6 O at 1.87 to 2.06 Å, where Cd had 6 O at 2.26 to 2.41 Å, and lies 0.3 Å off the site. At a charge of +1, with two unpaired electrons and 96% of the atoms' spin on one V, it has 6 O at 1.99 to 2.14 Å, where Cd had 6 O at 2.26 to 2.41 Å, and lies 0.3 Å off the site. At a charge of 0, with three unpaired electrons and 98% of the atoms' spin on one V, it has 6 O at 2.11 to 2.22 Å, where Cd had 6 O at 2.26 to 2.41 Å.", "Formation energy, not settled: 0.57 eV with the Fermi level in mid-gap (−3.30 eV at the valence-band top and 0.91 eV at the conduction-band bottom), under the conditions of growth that favour the defect most, with chemical potentials, counted from the elements at 0 K, of −4.43 eV for V and −1.94 eV for Cd, in equilibrium with H₂ gas at 1000 K and 1 bar and solid V(SO₄)(OH) from our own calculations. Where the energy is below zero, the defect would form until it had moved the Fermi level.", "At a charge of 0 the defect can capture a hole from the valence-band top, which frees 3.15 eV. Its luminescence isn't settled, since its levels aren't, so these numbers are only for information. The atoms then move, by 2.7 amu^½ Å in mass-weighted distance, and give 1.16 eV to phonons, so the emission peaks at 1.99 eV. Of that relaxation, 0.43 eV is the correction for the cell's size, mostly for the ions' polarisation beyond it. The motion and its forces are only those within the cell. By the forces that set off that motion, the phonons' mean energy is 100 meV, and so the Huang–Rhys factor is 12. That makes the band 0.80 eV wide at half its height in the cold, and 0.82 eV at 300 K. The two states' parabolas cross 0.85 eV up, which is the classical barrier to capture without light. Any error in HSE06's gap passes into these energies.", "At a charge of +3 at least one starting structure didn't settle, or rearranged the whole cell, and is left out. Where V has a partly filled d or f shell, its levels are less sure, since r²SCAN misplaces such a shell."]}, "run_times": {"this_property": ["Our DFT code, r²SCAN single point (36 atoms, 3×3×3 k-mesh): 8 s on 4 vCPUs (AMD EPYC).", "Our DFT code, HSE06 single point (36 atoms, 20 k-points): 95 s on 16 vCPUs (AMD EPYC).", "Our DFT code, r²SCAN single point with band energies (36 atoms, 48 k-points, bands at 4 k-points): 8 s on 16 vCPUs (AMD EPYC).", "Our DFT code, r²SCAN DFPT Γ-point phonons, permittivity and Born charges with their ground state (36 atoms, 3×3×3 k-mesh, further k-points of its own for the field's response): 82 s on 16 vCPUs (AMD EPYC).", "pydefect, finite-size charge corrections, 23 runs: 2 to 4 s each on 4 vCPUs, summing to 56 s.", "Its runs, timed or not, include those on the perfect crystal, and any on an element, but not those behind its hull of competing phases."]}}